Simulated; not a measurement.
{"film": "amorphous In–Ga–Zn oxide (In:Ga:Zn = 1:2:1)", "defect": "two H in an oxygen vacancy", "method": "Plane-wave PAW DFT in VASP 6.6.1, with the potentials In_d, Ga_d_GW, Zn, O and H, at 450 eV, in a periodic amorphous cell of about 72 metal atoms, made self-consistent at the one k-point (¼, ¼, ¼). Each run begins with a rough one in PBEsol, which in a charged cell gives a BRMIX warning, as it starts from neutral atoms. Every run is a single point at a structure that r²SCAN relaxed in our DFT code, in a cell that a learned potential had quenched. A defect's structure is a minimum from a search about one site. It needn't be the lowest there, nor its charge the stable one. The cell has one defect for about 100 O, and a uniform background cancels any charge. Its O are matched to the perfect film's by the least movement, which also names any vacant site, and a distance from the defect is from the nearest of that site and its H. r²SCAN and LAK are meta-GGAs, and HSE06 is a screened hybrid. A shift is a core electron's binding energy, as XPS sees it, less its element's mean in the perfect cell. An initial-state shift has no hole, and is that of the depth of r²SCAN's 1s level, for the metals too. A shift with the hole comes from the cost in total energy of taking an electron from one atom's O 1s, In 3d, Ga 2p or Zn 2p shell and out of the cell, while the valence electrons relax, without spin, and the atoms and the other core electrons are held. That cost less the 1s level's depth is set against its mean over eight O, or two atoms of that metal, drawn at random from the perfect cell, and the difference is added to the initial-state shift. A defect's cell is aligned with the perfect one on the levels of the half of the atoms that lie furthest from the defect. The atoms described are any hydroxyl's O, the nearest metal to any H on metal and, where electrons are trapped, the nearby metal or pair of metals whose spheres gain most s electrons in r²SCAN. Beside an H, those must also match the metals that hold the electrons in our DFT code. If that leaves no O or no metal, the most changed one is added, which is that within 4 Å whose 1s level the defect moves most, up or down. In, Ga and Zn count as bonded to O within 2.65, 2.35 and 2.5 Å, and to H within 2.45, 2.2 and 2.25, and H to O within 1.3.", "film's_making": "The film is modelled by 8 cubic, periodic and stoichiometric cells of 171 atoms, with no surface and no hydrogen of their own. A learned potential cooled each from a melt, at 10 K/ps from 1,900 to 700 K, at no pressure. r²SCAN relaxed the cells to zero pressure, though a cube keeps a shear stress of about 1 GPa, and aged them: it put a vacancy (neutral, and +2) or a proton at each O, or a hydride beside each metal atom, relaxed, undid that and relaxed again, and kept any form that was over 0.04 eV lower with no O–O or metal–metal bond. A wider search can still find lower ones. A sputtered or ALD film isn't made so, and its structure may differ.", "known_errors": "An initial-state shift can have the wrong sign beside a defect: in our first 450 or so defects, r²SCAN's hole added 0.4 to 1.0 eV at a hydroxyl, and took 0.3 to 1.0 eV from a metal with trapped electrons, 0.2 ± 0.1 from a hydride's metal and 0.1 ± 0.2 from an O beside a vacancy. Beside a charged defect that was alone, with no free carriers, the shifts would be roughly 0.2 eV higher for each positive charge and lower for each negative one, which can be 100% of them, and that isn't added. The few drawn atoms leave the zero of the shifts with a hole unsure by about 0.04 eV, or 8% of a shift of 0.5 eV. In five defects' cells, a cutoff of 600 eV or four k-points moved r²SCAN's shifts by at most 0.01 eV, or 2% of their mean size. Between gases, such shifts were within about 5% of those of PySCF with all electrons, though each metal had only two or three gases. No larger cell was tried, and no second code has repeated a film.", "lab_check": "Against hydroxyls' measured O 1s shifts in eight crystalline hydroxides and oxyhydroxides, r²SCAN's were 14% (0.16 eV) off on average, mostly too small, which passes our bar of 25%. LAK's and HSE06's were 12% off. In amorphous InGaZnO₄, ZnGa₂O₄ and ZnAl₂O₄, seven separations of O 1s from a metal's line, less the same in that metal's own oxide, were 92% (0.23 eV) off in r²SCAN, which misses that bar, though the sources themselves scatter by 0.1 to 0.3 eV. The shifts of metal–metal bonds in GaSe and InSe had the right sign and were 33% too small, but are too few for a test. No shift at a vacancy or a hydride was checked.", "series": "XPS shifts: pairs of H in oxygen vacancies in amorphous In–Ga–Zn oxide (In:Ga:Zn = 1:2:1)", "cell": {"name": "cell 1, site 132", "atoms_with_no_defect": "In18 Ga36 Zn18 O99", "side_Å": 12.86, "film's_density_g/cm³": 5.66}, "charge": "+2", "hydrogen_is": "one H on metal and a hydroxyl", "metals_about_the_vacant_site_in_the_perfect_film": "InGa2Zn", "atoms_within_4_Å_of_the_defect_or_described_below,_by_their_numbers_in_this_cell,_xyz_in_Å": "the vacant site: -0.65 -0.10 0.56; H 170: 0.00 0.00 0.00; H 171: -1.61 -1.91 0.79; O 142: -1.63 -1.42 1.66; Ga 20: 0.82 -0.58 1.22; O 127: -1.14 -2.73 -0.53; In 4: -0.61 -0.96 -1.65; Ga 25: -2.62 0.17 1.47; Zn 63: -0.53 2.26 -0.30; O 72: -2.25 1.71 0.60; O 90: -0.53 1.23 -2.06; O 100: 0.47 0.47 2.69; Ga 29: -1.96 -3.12 3.00; Ga 18: -0.47 -4.15 0.40; O 158: 2.60 0.14 1.10; O 163: 1.17 -2.35 1.16; O 74: 1.36 2.50 0.04; O 136: -0.55 -4.16 2.21; O 87: -3.38 -3.80 2.04; O 102: 1.24 -1.86 -1.85; O 143: -2.63 -0.43 -1.57; O 113: -4.25 -0.55 0.89; Ga 46: -4.17 -1.15 -0.88; O 117: -3.94 -2.94 -1.23; In 14: -2.22 -3.69 -2.04; O 116: -2.60 0.78 3.22; In 5: 3.17 1.46 -0.66; O 93: -1.70 -1.64 4.34; O 161: -1.80 -5.32 -0.32; Zn 60: 2.09 1.50 2.55; Zn 56: 0.00 -0.67 4.08; Zn 69: -2.42 1.24 -2.53; Zn 55: 1.22 -3.45 2.80; In 16: 2.31 -3.03 -0.47; Zn 57: 0.79 1.76 -3.34", "atoms": [{"line": "O 1s of atom 142", "is": "a hydroxyl's O", "neighbours_(and_how_many_O_each_metal_has)": "Ga at 1.89 Å (4 O), Ga at 2.19 Å (5 O); H at 0.999 Å", "from_the_defect_Å": 1.0, "in_the_perfect_film": "Ga at 1.84 Å (4 O), Ga at 2.10 Å (5 O), Ga at 2.17 Å (5 O), Zn at 2.31 Å (5 O)", "moved_from_there_Å": 1.34, "initial-state_shift_in_r²SCAN_eV": 0.44, "of_which_the_change_from_the_perfect_film_eV": 0.67, "shift_with_the_hole_eV": {"r²SCAN": 0.86, "LAK": 0.98, "HSE06": 0.85}}, {"line": "Ga 2p of atom 20", "is": "the nearest metal to an H on metal", "neighbours": "O at 1.81, 1.83 and 1.92 Å; H at 1.58 Å; nearest metal Zn at 2.78 Å", "from_the_defect_Å": 1.58, "in_the_perfect_film": "O at 1.81, 1.82, 1.84 and 1.91 Å; nearest metal Zn at 2.74 Å", "moved_from_there_Å": 0.29, "initial-state_shift_in_r²SCAN_eV": 0.02, "of_which_the_change_from_the_perfect_film_eV": 0.09, "shift_with_the_hole_eV": {"r²SCAN": -0.2, "LAK": -0.19, "HSE06": -0.23}}], "other_atoms_within_4_Å": {"columns": "the atom (and its neighbours), its distance from the defect in Å, its initial-state shift in r²SCAN, and the change in that from the perfect film, in eV", "rows": ["O 127 (In2Ga) 1.62 -0.32 0.26", "In 4 (5 O and 1 H, was 5 O) 2.01 -0.07 0.32", "Ga 25 (4 O, was 5 O) 2.19 0.10 0.19", "Zn 63 (4 O, was 5 O) 2.34 0.25 0.39", "O 72 (Ga2Zn) 2.41 -0.21 0.73", "O 90 (InZn3) 2.46 0.13 0.24", "O 100 (GaZn2) 2.47 -0.16 0.21", "Ga 29 (5 O, was 4 O) 2.55 -0.03 0.28", "Ga 18 (4 O) 2.55 -0.10 0.01", "O 158 (InGa2Zn) 2.83 0.17 -0.25", "O 163 (InGaZn) 2.84 -0.22 -0.17", "O 74 (InGaZn) 2.85 -0.27 -0.05", "O 136 (Ga2Zn2) 2.86 -0.21 -0.22", "O 87 (InGaZn) 2.88 -0.56 -0.11", "O 102 (In3) 2.90 -0.38 -0.25", "O 143 (InGaZn) 2.93 -0.48 0.00", "O 113 (InGa2) 2.97 0.36 0.03", "Ga 46 (4 O) 3.14 -0.14 0.02", "O 117 (InGa2) 3.25 -0.02 0.17", "In 14 (6 O) 3.40 0.07 0.35", "O 116 (Ga3) 3.42 0.34 0.47", "In 5 (5 O) 3.55 -0.06 -0.10", "O 93 (Ga2Zn2, was Ga2Zn) 3.56 0.15 0.04", "O 161 (In3Ga) 3.60 0.23 0.06", "Zn 60 (4 O) 3.62 0.25 -0.07", "Zn 56 (4 O, was 5 O) 3.63 0.32 0.46", "Zn 69 (4 O) 3.71 0.07 0.28", "Zn 55 (4 O) 3.80 -0.52 -0.19", "In 16 (5 O) 3.84 0.10 -0.18", "Zn 57 (5 O, was 4 O) 3.86 -0.30 -0.22"]}, "initial-state_shifts_in_r²SCAN_of_the_cell's_97_O_other_than_a_hydroxyl's": {"mean_change_from_the_perfect_film_of_the_16_within_4_Å_eV": 0.07, "greatest_eV": {"here": 0.74, "at_the_same_sites_in_the_perfect_film": 0.74}, "number_over_+0.8_eV": {"here": 0, "at_the_same_sites_in_the_perfect_film": 0}}, "rough_addition_to_the_shifts_beside_the_defect_if_it_were_alone,_with_no_background_or_free_carriers,_as_a_point_charge_in_the_film's_calculated_static_permittivity_eV": 0.43, "mean_seconds_for_one_hole_on_16_vCPUs,_with_the_last_two_starting_from_r²SCAN's_orbitals": {"the start in PBEsol": 301, "r²SCAN": 436, "LAK": 472, "HSE06": 3006}, "run_times": ["r²SCAN ground state, with core levels and field gradients, in VASP, 2 runs (171 to 172 atoms): 633 to 694 s each on 16 vCPUs (AMD EPYC).", "single points with a core hole in r²SCAN, then LAK, then HSE06, in VASP, 2 runs (172 atoms): 3,896 to 4,538 s each on 16 vCPUs (AMD EPYC, Intel Xeon).", "LAK ground state, with core levels and field gradients, in VASP (172 atoms): 743 s on 16 vCPUs (AMD EPYC).", "HSE06 ground state, with core levels and field gradients, in VASP (172 atoms): 3,309 s on 16 vCPUs (AMD EPYC)."]}